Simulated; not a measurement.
{"formula": "CuNi2Ge4O12", "space_group": "P-1", "property": "refractive index and optical absorption", "method": {"name": "r²SCAN+U by independent particles, moved to HSE06's gap, without excitons, local fields, phonons or spin–orbit coupling", "program": "dft", "known_error": "We have no test on magnets, and in our tests on 54 other crystals with direct gaps over 1.2 eV, it missed the refractive index measured below the gap by 3% on average."}, "notes": ["In a magnet one shift for all transitions is crude, and those within an ion's own shell, which colour many such crystals, are missing.", "HSE06 can hold up moments and open a false gap in a compound that is really a metal, as many with one d electron or a mixed valence are.", "The onsets share the error of HSE06's gap. In our tests on 44 magnetic insulators of 3d metals, HSE06 missed the measured gap, mostly an edge of absorption, by 0.7 eV on average, and was usually too wide.", "The remaining notes are on the crystal's structure and ground state.", "r²SCAN binds monovalent Cu in oxides too weakly against divalent Cu and the metal, by about 0.1 eV for each Cu atom in our test against measurement. So it makes Cu₂O unstable against CuO and Cu, though the real one is stable.", "In our tests on oxides, the gap in r²SCAN with a U missed measured ones by 0.5 eV on average, and was about as often too wide as too narrow.", "r²SCAN+U can choose the wrong magnetic order, or give one to a crystal that really has none."], "caution": "Some of these results are doubtful; see the notes after them.", "values": {"refractive_index_at_long_wavelengths": 2.47, "electronic_permittivity": 6.1, "refractive_index_at_589_nm": 2.08, "refractive_index_at_589_nm_by_polarisation": {"at 15° from b": 1.7, "at 42° from a": 1.87, "at 49° from a": 2.58}, "birefringence_at_long_wavelengths": 0.658, "birefringence_at_589_nm": 0.886, "abbe_number": null, "onset_of_direct_absorption_at_1_per_μm_eV": 1.11, "onset_above_band_gap_eV": 0.04, "onset_of_direct_absorption_at_10_per_μm_eV": 1.21, "direct_absorption_at_589_nm_per_μm": 9.6, "efficiency_of_an_ideal_solar_cell_0.5_μm_thick_by_direct_absorption_percent": 31.5}, "structure": {"cell": {"a": 4.625, "b": 7.131, "c": 7.189, "alpha": 110.8, "beta": 101.53, "gamma": 92.31}, "sites": [["Cu", "1a", 0, 0, 0], ["Ni", "2i", 0.0338, 0.4333, 0.1791], ["Ge", "2i", 0.3991, 0.7661, 0.6142], ["Ge", "2i", 0.4635, 0.2372, 0.8224], ["O", "2i", 0.2038, 0.5496, 0.6147], ["O", "2i", 0.2227, 0.3955, 0.9347], ["O", "2i", 0.2387, 0.2041, 0.2342], ["O", "2i", 0.2553, -0.0013, 0.6745], ["O", "2i", 0.2613, 0.8111, 0.9951], ["O", "2i", 0.3579, 0.6859, 0.3418]], "relaxed_in": "r²SCAN+U (U = 2.4 eV on Ni)", "starting_structure": "a calculated one from the Open Quantum Materials Database"}, "ground_state": {"method": "r²SCAN+U", "program": "dft", "energy_above_hull_meV_per_atom": 160, "magnetic_order": "antiferromagnetic"}, "notes_on_the_results": {"notes": ["Every transition is moved up by 0.54 eV, which makes the least direct gap 1.11 eV, as in HSE06. The band gap in HSE06 is 1.07 eV, and without phonons nothing is absorbed between the two.", "The transition across r²SCAN+U's least direct gap is weak: its Kane energy 2|p|²/m is 0.01 eV, as a mean over polarisations. No transition at that point up to 3.0 eV higher has a mean Kane energy of 1 eV.", "The polarisations' onsets lie close together: their spread, from where one reaches 1 per μm to where all do, is 0.03 eV.", "Up to 8 eV, the mean ε₂, smoothed by 0.1 eV, has peaks of 6.1 at 1.5 eV and 3.4 at 2.5 eV.", "Light of 589 nm lies above the direct gap, so the index there is the real part of a complex one, which we haven't tested and which can change fast with the wavelength. The mean index rises by 0.3316 from 656 to 486 nm, for an Abbe number of 3.3, which doesn't count, since the crystal absorbs at or near those wavelengths.", "Sunlight (AM1.5G) offers 44.8 mA/cm² above the band gap of 1.07 eV, of which a film 500 nm thick on a mirror, with no reflection at its front, absorbs 43.9. With only the radiative loss of a perfect absorber with that gap, a film's efficiency would be 31.5%."]}, "run_times": {"this_property": ["HSE06 single point with band energies (38 atoms, 20 k-points, bands at 10 k-points, spin-polarised): 74 s on 32 vCPUs (AMD EPYC).", "r²SCAN+U single point with independent-particle optics (38 atoms, 120 k-points, 303 bands, k·p interpolation between the k-points, spin-polarised): 4.7 min on 16 vCPUs (AMD EPYC).", "r²SCAN+U single point with independent-particle optics (38 atoms, 120 k-points, 1 k-point for the optics, 67 empty bands, spin-polarised): 2.0 min on 16 vCPUs (AMD EPYC).", "Together these used 2.4 vCPU-hours."]}}